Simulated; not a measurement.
{"formula": "Ag2InAlTe4", "space_group": "I-4", "property": "point defect", "of": {"defect": "Ag vacancy", "site": ["Ag", "2c", 0, 0.5, 0.25]}, "method": {"name": "HSE06 supercell at one k-point, with the atoms held where r²SCAN+rVV10 left them after a search in PBEsol, and corrected for its size", "program": "VASP 6.6.1, with our DFT code for the band gap and the permittivities, and pydefect 0.10.1 for the correction", "known_error": "This sort of defect wasn't checked systematically, but donors' levels deeper than 0.1 eV were 0.3 eV from measured ones on average, and anion vacancies' 0.5 eV."}, "notes": ["Charges from +1 to −1 were calculated, in a supercell of 48 atoms whose images lie 11.9 Å apart. There, at one mean-value k-point, away from Γ, VASP relaxed seven defect structures with PBEsol, and then, with r²SCAN+rVV10, the best at each charge that the defect held. A relaxation stops, often at its first step in the second functional, once it is predicted to gain under 4 meV more in the first or 8 meV in the second, and that gain is counted. One that runs out of steps may have up to 50 meV left. The size correction (after Kumagai and Oba) uses a static permittivity of 10.6 to 10.9 by axis. Of two sites it is on the one that is lowest at a charge of −1, by 0.03 eV in PBEsol. Its other charges were started only there, and on another site its levels may differ.", "A shallow level's depth isn't the hybrid's own, since the model takes its mass and permittivity from the study in r²SCAN.", "The remaining notes are on the crystal's structure and ground state.", "r²SCAN+rVV10 puts Cu's and Ag's filled d levels too high, so such a compound's gap is typically 0.6 to 1.1 eV too narrow, and can close.", "With spin–orbit coupling a gap in r²SCAN+rVV10 is usually too narrow, so it needn't be nearer the real one than the gap without."], "caution": "Some of these results are doubtful; see the notes after them.", "structure": {"cell": {"a": 6.407, "c": 12.401}, "sites": [["Ag", "2a", 0, 0, 0], ["Ag", "2c", 0, 0.5, 0.25], ["In", "2b", 0, 0, 0.5], ["Al", "2d", 0, 0.5, 0.75], ["Te", "8g", 0.2374, 0.2584, 0.8693]], "relaxed_in": "r²SCAN+rVV10", "starting_structure": "a calculated one, made by putting other elements into a structure from the Materials Project or the Crystallography Open Database and relaxing it with the learned potential PET-OMat"}, "values": {"host_band_gap_eV": 1.52, "stable_charges": [0, -1], "transition_levels": [{"charges": "0/-1", "above_valence_band_eV": 0.05, "below_conduction_band_eV": 1.48, "kind": "shallow acceptor"}]}, "ground_state": {"method": "r²SCAN+rVV10", "program": "our DFT code", "energy_above_hull_meV_per_atom": 0, "magnetic_order": "none"}, "notes_on_the_results": {"notes": ["VASP then ran HSE06 on two of the defect's structures and on the perfect cell, with the atoms held. Those are the states that were stable in r²SCAN or might become so, and the hybrid hasn't tested any other charge. The valence-band top is the perfect cell's highest level, moved by r²SCAN's step from its k-point to the true top, and the gap of 1.5 eV is HSE06's by our DFT code. These values leave out spin–orbit coupling, which narrows the ground state's gap by 0.18 eV.", "As the Fermi level rises through the gap, the defect's charge goes from 0 to −1. (0/−1) is shallow: no deeper state of its hole was found, and a hydrogen-like model with a calculated band mass of 0.38 free-electron masses binds it by roughly 0.046 eV. No positive state was found to be stable in the gap.", "Counting from the valence-band top, the study from r²SCAN+rVV10's energies, in the same gap, has (0/−1) shallow, about 0.046 eV from the valence-band top by a hydrogen-like model.", "At a charge of −1, its 4 nearest Te (at first 2.79 Å away) move about 0.2 Å inwards.", "In HSE06 some of the charge is in a band at a charge of 0, so that state is left out.", "These further numbers aren't settled. A state at a charge of 0 isn't counted, since some of the charge is in a band. If it is counted, then by HSE06's own states, at 0 and −1, (0/−1) lies 0.03 eV above the valence-band top. The energy of so spread a hole depends on the cell. At its one k-point, the perfect crystal's highest filled level lies 0.19 eV below the valence-band top, and the hole gains up to 0.09 eV by exchange with itself."]}, "run_times": {"this_property": ["Our DFT code, r²SCAN single point, 2 runs (8 atoms): 15 s (36 k-points) and 30 s (144 k-points) on 4 vCPUs (Intel Xeon).", "Our DFT code, r²SCAN single point with band energies, 3 runs (8 atoms): from 8 s (36 k-points, bands at 3 k-points) to 37 s (36 k-points, bands at 49 k-points) on 4 vCPUs, summing to 64 s.", "Our DFT code, HSE06 single point with band energies (8 atoms, 75 k-points, bands at 3 k-points): 99 s on 16 vCPUs (AMD EPYC).", "Our DFT code, r²SCAN DFPT Γ-point phonons, permittivity and Born charges with their ground state (8 atoms, 5×5×5 k-mesh, 7×7×7 k-mesh for the density and further k-points of its own for the field's response): 2.3 min on 16 vCPUs (AMD EPYC).", "pydefect, finite-size charge corrections, 7 runs: 2 to 3 s each on 4 vCPUs (AMD EPYC), summing to 16 s.", "Its runs, timed or not, include those on the perfect crystal, and the semilocal search for the defect's structures."]}}